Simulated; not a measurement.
{"formula": "TiAs2O7", "space_group": "C2/c", "property": "point defect", "of": {"defect": "Ti on As's site"}, "method": {"name": "r²SCAN supercell at one k-point, searched from several starting structures in PBEsol, relaxed in VASP, given its energies by single points in our DFT code, corrected for its size, and set against HSE06's band edges", "program": "VASP 6.6.1 for the supercells' structures, with our DFT code for their energies, our DFT code for the band edges and the permittivity, and pydefect 0.10.1 for the correction", "known_error": "This sort of defect wasn't checked systematically, but donors' levels deeper than 0.1 eV were 0.4 eV from measured ones on average, and anion vacancies' 0.6 eV; formation energies were 0.5 eV off for Schottky and Frenkel pairs, nearly all in halides, and a like calculation of neutral oxygen vacancies was 0.8 eV off. All those tests but the oxygen vacancies' had VASP's energies for the supercells, and not our DFT code's. The cells weren't relaxed again in our DFT code, which would usually change the energies only slightly. A capture's relaxation and emission peak are more sensitive to that."}, "notes": ["Charges from +3 to −1 were calculated, in a supercell of 80 atoms whose images lie 10.3 Å apart. There, at one mean-value k-point, away from Γ, VASP relaxed 16 defect structures with PBEsol, and then, with r²SCAN, the best at each charge that the defect held. A relaxation stops, often at its first step in the second functional, once it is predicted to gain under 4 meV more in the first or 8 meV in the second, and that gain is counted. One that runs out of steps may have up to 50 meV left. The size correction (after Kumagai and Oba) uses a static permittivity of 14 to 21 by axis.", "Where Ti has a partly filled d or f shell, its levels are less sure, since r²SCAN misplaces such a shell.", "Its structure at a charge of +1 isn't described here, and may differ by bonds that are broken or made. Only the nearest neighbours are listed, so longer bonds may be left out. In such a compound of Ti, HSE06's gap may be too wide as well as too narrow, and the levels' depths err with it. The edges' error also passes into the formation energies of charged states, and of those with a shallow or localised carrier.", "The remaining notes are on the crystal's structure and ground state.", "In a wide-gap oxide of Ti, V, Nb, Ta, Mo or W, the gap in r²SCAN is typically 0 to 15% below the measured edge of absorption, by our tests."], "caution": "Some of these results are doubtful; see the notes after them.", "structure": {"cell": {"a": 6.903, "b": 7.973, "c": 9.459, "beta": 103.96}, "sites": [["Ti", "4a", 0, 0, 0], ["As", "8f", 0.1945, 0.3664, 0.1988], ["O", "4e", 0, 0.4716, 0.25], ["O", "8f", 0.1059, 0.1817, 0.13], ["O", "8f", 0.1296, 0.1607, 0.6466], ["O", "8f", 0.2408, 0.0086, 0.9228]], "relaxed_in": "r²SCAN", "starting_structure": "a measured one from the Crystallography Open Database"}, "values": {"host_band_gap_eV": 4.58, "stable_charges": null, "transition_levels": [{"charges": "+2/+1", "above_valence_band_eV": null, "below_conduction_band_eV": null}, {"charges": "+1/-1", "above_valence_band_eV": null, "below_conduction_band_eV": null}], "formation_energy_with_fermi_level_at_valence_band_top_eV": {"+2": null, "+1": null, "0": 2.65, "-1": 3.7}, "formation_energy_with_fermi_level_in_mid_gap_eV": 1.41, "growth_for_these_energies": {"favours_the_defect": "most", "chemical_potentials_from_elements_at_0_K_eV": {"Ti": -7.78, "As": -1.72}, "in_equilibrium_with": ["O₂ gas at 1000 K and 1 bar", "solid TiO₂ from the Materials Project"]}, "opposite_growth": {"chemical_potentials_from_elements_at_0_K_eV": {"Ti": -8.18, "As": -1.51}, "in_equilibrium_with": ["O₂ gas at 1000 K and 1 bar", "solid AsO₂ from the Materials Project"], "adds_to_formation_energy_eV": 0.61}, "unpaired_electrons": {"+2": null, "+1": 0, "-1": 0}, "capture_of_a_carrier": {"charge_before": 0, "captures": "electron", "zero_phonon_line_eV": 3.53, "relaxation_energy_eV": 1.17, "mean_phonon_energy_meV": 72, "huang_rhys_factor": 16.4, "classical_barrier_to_nonradiative_capture_eV": 1.19, "emission_peak_if_radiative_eV": 2.36, "emission_width_at_300_K_eV": 0.73}}, "ground_state": {"method": "r²SCAN", "program": "our DFT code", "energy_above_hull_meV_per_atom": 0, "magnetic_order": "none"}, "notes_on_the_results": {"notes": ["Aligned by the mean electrostatic potential, HSE06's valence-band top lies 0.79 eV below r²SCAN's, and its conduction-band bottom 0.54 eV above r²SCAN's, whose gap is 3.26 eV with the supercell's settings. Unless it is said below, a deep level stays put while those edges move, so its depth changes by that edge's shift.", "The formation energies and levels are from single points in our DFT code with r²SCAN, at the same k-point, on the structures that VASP relaxed: the perfect cell's and the defect's at charges of +3, +2, +1, 0 and −1. The elements' energies are our DFT code's too, as the chemical potentials are. The structures, the spins, the orbitals that decide which states count and the relaxation that follows a capture are VASP's. So are r²SCAN's own gap and band edges above, and the energy by which the perfect crystal traps a carrier, which therefore compares only roughly with the energies here.", "At a charge of −1, it has 4 O at 1.79 to 1.87 Å, where As had 4 O at 1.66 to 1.75 Å. At a charge of +2, with one unpaired electron and 91% of the atoms' spin on two O, it has 5 O at 1.74 to 2.04 Å, where As had 4 O at 1.66 to 1.75 Å, and lies 1.2 Å off the site, and one O atom has moved 1.7 Å off its site, and two O have formed a bond of 1.35 Å.", "At a charge of 0 the defect can capture an electron from the conduction-band bottom, which frees 3.53 eV. The atoms then move, by 2.2 amu^½ Å in mass-weighted distance, and give 1.17 eV to phonons, so the emission peaks at 2.36 eV. Of that relaxation, 0.38 eV is the correction for the cell's size, mostly for the ions' polarisation beyond it. The motion and its forces are only those within the cell. By the forces that set off that motion, the phonons' mean energy is 72 meV, and so the Huang–Rhys factor is 16. That makes the band 0.68 eV wide at half its height in the cold, and 0.73 eV at 300 K. The two states' parabolas cross 1.2 eV up, which is the classical barrier to capture without light. Any error in HSE06's gap passes into these energies. This capture is at the level (0/−1), 1.05 eV above the valence-band top and 3.53 eV below the conduction-band bottom. That isn't among the levels above, since the state at a charge of 0 misses being stable by 0.43 eV where it comes nearest. In that state, with one unpaired electron and 57% of the atoms' spin on one O, it has 4 O at 1.76 to 1.87 Å, where As had 4 O at 1.66 to 1.75 Å. Stiff modes rule the phonons' mean energy, so the Huang–Rhys factor is a lower bound. This isn't the light of a transition within Ti's own d or f shells, which wasn't calculated. The electron is taken from its band's edge, though by this method it first traps itself in this crystal, by 0.45 eV, which would lower the zero-phonon line by as much. In our tests in GaN, this method's emission peaks were 0.15 to 0.9 eV too low.", "The closed shell at a charge of +1 came out unstable beside a stable open one, from whose structure it wasn't started. So a lower form or spin of it may have been missed, and its energy and levels aren't settled.", "O₂ is taken as no richer than at 1000 K and 1 bar, and all else is at 0 K. With the Fermi level near enough to the valence-band top, or less than 0.88 eV below the conduction-band bottom, its energy is below zero, so it would form until it had pushed the Fermi level back.", "Another form of this crystal is 5 meV per atom lower, so this one may be unstable to a distortion that this supercell can't hold.", "With two or more holes, this defect may have a lower structure than the search found, since two O atoms can then bond, and not every pair was tried. So the values that this is likeliest to change aren't given, and the others are for the structures that were found."]}, "run_times": {"this_property": ["Our DFT code, r²SCAN single point, 7 runs: from 10 s (20 atoms, 45 k-points) to 2.3 min (80 atoms, 1 k-point, spin-polarised, charged cell) on 4 vCPUs, summing to 7.0 min.", "Our DFT code, HSE06 single point with band energies (20 atoms, 30 k-points, bands at 3 k-points): 74 s on 16 vCPUs (AMD EPYC).", "Our DFT code, r²SCAN single point with band energies (20 atoms, 75 k-points, bands at 4 k-points): 29 s on 4 vCPUs (AMD EPYC).", "Our DFT code, r²SCAN DFPT Γ-point phonons, permittivity and Born charges with their ground state (20 atoms, 45 k-points, further k-points of its own for the field's response): 58 s on 16 vCPUs (AMD EPYC).", "pydefect, finite-size charge corrections, 19 runs: 2 to 4 s each on 4 vCPUs (AMD EPYC), summing to 51 s.", "Its runs, timed or not, include those on the perfect crystal, and any on an element, but not those behind its hull of competing phases."]}}